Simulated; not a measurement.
{"formula": "ErPdAl", "space_group": "Pnma", "property": "phonon-limited electrical resistivity", "method": {"name": "Harmonic phonons and their coupling to the electrons by linear response in r²SCAN, without spin–orbit coupling, and then the Boltzmann equation, whose result our own script scales to the converged plasma energy", "program": "our DFT code", "known_error": "In our tests it gave 0.35 to 1.6 times the measured resistivities of 37 compounds, and typically 0.85 times, but no crystal in those tests has 4f moments."}, "notes": ["The mesh of phonons stands for a supercell 12 Å wide. The electrons' smearing of 0.4 eV, with which the phonons were calculated, can hide a weak charge-density wave. For the sums over the Fermi surface, the phonons and their coupling were interpolated onto a much denser mesh.", "The resistivity that is given without an axis is the inverse of the conductivity's mean over directions, the mean free path is a mean too, and the plasma energy a root mean square.", "The mean free path isn't scaled to the converged plasma energy, and its convergence with the mesh for the Fermi surface wasn't checked. With an eighth of the points on the mesh for the Fermi surface, the resistivity comes out within 1%, and the wire's differs by under 1%. The full mesh's density of states is within 3% of the converged one. The phonons' own mesh wasn't refined. At q = (0, 0, 0.5), q = (0, 0.5, 0.5), q = (0.5, 0, 0.5) and q = (0.5, 0.5, 0.5) in the reciprocal axes of the cell that is given, where a distortion would double the primitive cell, the phonons are merely interpolated, so an instability there could be missed.", "The 4f moments of Er, which would scatter the carriers too, are left out.", "In our tests on 20 superconductors, λ in r²SCAN was typically 1.5 times the value inferred from experiment.", "The remaining notes are on the crystal's structure and ground state.", "Er is calculated as trivalent, with its 4f electrons held in the core, so their moment and levels are left out. Its PAW file is pslibrary's, regenerated with an added f projector that was set by agreement with VASP."], "values": {"resistivity_300K_microohm_cm": 28, "resistivity_by_axis_300K_microohm_cm": {"a": 25, "b": 21, "c": 45}, "resistivity_rise_300K_percent_per_K": 0.36, "resistivity_77K_microohm_cm": 5.1, "resistivity_of_8nm_wire_along_best_of_three_axes_300K_microohm_cm": 33, "current_weighted_mean_free_path_300K_nm": 7.5, "drude_lifetime_300K_fs": 13, "electronic_thermal_conductivity_by_wiedemann_franz_300K_W_per_m_K": 27, "plasma_energy_eV": 3.7, "plasma_energy_by_axis_eV": {"a": 3.9, "b": 4.2, "c": 3.0}, "root_mean_square_fermi_speed_1e6_m_per_s": 0.51, "states_of_both_spins_at_fermi_level_per_eV_per_atom": 0.39, "electron_phonon_coupling_lambda": 0.33, "transport_electron_phonon_coupling": 0.33, "phonon_energy_below_which_half_of_the_transport_coupling_lies_meV": 12, "phonon_energy_below_which_half_of_the_resistivity_at_77K_lies_meV": 10}, "structure": {"cell": {"a": 6.807, "b": 4.397, "c": 7.717}, "sites": [["Er", "4c", 0.0335, 0.25, 0.1799], ["Pd", "4c", 0.2686, 0.25, 0.8808], ["Al", "4c", 0.142, 0.25, 0.5614]], "relaxed_in": "r²SCAN", "starting_structure": "a calculated one from the Materials Project"}, "ground_state": {"method": "r²SCAN", "program": "our DFT code", "energy_above_hull_meV_per_atom": 0, "magnetic_order_without_4f_moments": "none"}, "notes_on_the_results": {"notes": ["In μΩ cm, the resistivity is 1207 times the transport coupling, λ_tr, over the square of the plasma energy in eV, times 0.97 for how fully 300 K excites the phonons, and times 1.00 for the rest: the current favours the states that scatter least, and the bands change within kT of the Fermi level. The rise with temperature and the value at 77 K are by Ziman's formula, which at 77 K lay 10 to 80% above the full Boltzmann equation in our tests.", "The wire is a square one along b, the best of three directions at right angles, whose walls scatter every electron diffusely. Wires in other directions may differ: in our two tests on cubic metals, they gave up to 7% more in NiAl, and about twice as much in ReO₃."]}, "run_times": {"this_property": ["Our DFT code, r²SCAN single point (12 atoms, 54 k-points): 11 s on 4 vCPUs (Intel Xeon).", "Our DFT code, r²SCAN single point (12 atoms, 400 k-points): 8 s on 16 vCPUs (AMD EPYC).", "Our DFT code, r²SCAN relaxation (12 atoms, 168 k-points, 2 steps): 7 s on 16 vCPUs (AMD EPYC).", "Our DFT code, r²SCAN DFPT electron–phonon coupling with its ground state, Boltzmann resistivity and Eliashberg equations (12 atoms, 216 k-points, 8-point q-mesh, 4,096-point fine k- and q-mesh): 76 min on 60 vCPUs (Intel Xeon).", "Together these used 77 vCPU-hours."]}}